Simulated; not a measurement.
{"formula": "InGaP2", "space_group": "I-42d", "property": "Seebeck coefficient against doping and temperature", "of": {"carriers": "electrons"}, "method": {"name": "Boltzmann equation at a constant relaxation time, on HSE06's bands with spin–orbit coupling, as our own script fitted them to its levels and r²SCAN's", "program": "The DFT code and BoltzTraP2 26.3.1"}, "notes": ["BoltzTraP2 interpolated the bands from 241 k-points that symmetry leaves distinct, and misses further points near the edges by about 2 meV.", "Each mass is that of one parabolic band with as many electrons and the same conductivity or Seebeck coefficient.", "The values without an axis are for grains of all orientations side by side.", "While one sign of carrier conducts, the coefficient depends on how the relaxation time changes with energy, and not on its length. The second set of values has scattering in proportion to the density of states, which in doped crystals missed measurements by more, nearly always falling short, and sometimes had the wrong sign.", "Doping only moves the Fermi level in the static crystal's bands, which is crude at 10²¹ per cm³. Phonon drag and polarons are left out, and whether the crystal can be so doped or so heated isn't calculated.", "The remaining notes are on the crystal's structure and ground state.", "The gap in r²SCAN is typically 20 to 30% too narrow, by our tests."], "caution": "Some of these results are doubtful; see the notes after them.", "values": {"net_doping_per_cm3": [1e+18, 1e+19, 1e+20, 1e+21], "seebeck_coefficient_microvolt_per_K": {"300 K": [-215, -73, -91, null], "600 K": [-324, -169, -162, null], "900 K": [-471, -303, -225, null]}, "seebeck_coefficient_with_scattering_by_density_of_states_microvolt_per_K": {"300 K": [-167, -38, 77, null], "600 K": [-249, -81, 46, null], "900 K": [-324, -141, -1, null]}, "seebeck_coefficient_by_axis_microvolt_per_K": {"a": {"300 K": [-215, -74, -91, null], "600 K": [-327, -173, -161, null], "900 K": [-475, -308, -225, null]}, "c": {"300 K": [-215, -73, -92, null], "600 K": [-319, -161, -163, null], "900 K": [-462, -294, -223, null]}}, "conductivity_over_relaxation_time_1e18_per_ohm_m_s": {"300 K": [0.24, 2.1, 12, null], "600 K": [0.21, 1.9, 12, null], "900 K": [0.16, 1.5, 11, null]}, "conductivity_over_relaxation_time_by_axis_1e18_per_ohm_m_s": {"a": {"300 K": [0.24, 2.1, 14, null], "600 K": [0.21, 1.9, 13, null], "900 K": [0.16, 1.5, 12, null]}, "c": {"300 K": [0.24, 2.1, 9.8, null], "600 K": [0.21, 1.8, 10, null], "900 K": [0.15, 1.4, 10, null]}}, "fermi_level_above_the_conduction_band_bottom_eV": {"300 K": [0.01, 0.14, 0.36, null], "600 K": [-0.05, 0.11, 0.31, null], "900 K": [-0.16, 0.03, 0.25, null]}, "conductivity_mass_in_electron_masses": {"300 K": [0.12, 0.13, 0.23, null], "600 K": [0.13, 0.15, 0.24, null], "900 K": [0.18, 0.19, 0.26, null]}, "seebeck_mass_in_electron_masses": {"300 K": [0.11, 0.12, 0.7, null], "600 K": [0.13, 0.17, 0.73, null], "900 K": [0.28, 0.35, 0.85, null]}, "highest_power_factor_over_relaxation_time_1e10_W_per_m_K2_s": {"300 K": 23, "600 K": 72, "900 K": 130}, "doping_at_that_power_factor_per_cm3": {"300 K": 5e+20, "600 K": 7e+20, "900 K": 9e+20}, "seebeck_coefficient_at_that_power_factor_microvolt_per_K": {"300 K": -72, "600 K": -104, "900 K": -130}, "with_a_coefficient_of_at_least_100_microvolt_per_K": {"highest_power_factor_over_relaxation_time_1e10_W_per_m_K2_s": {"300 K": 1.3}, "doping_at_that_power_factor_per_cm3": {"300 K": 3e+18}, "seebeck_coefficient_at_that_power_factor_microvolt_per_K": {"300 K": -135}}, "gap_of_these_bands_eV": 1.95}, "structure": {"cell": {"a": 5.69, "c": 11.279}, "sites": [["In", "4a", 0, 0, 0], ["Ga", "4b", 0, 0, 0.5], ["P", "8d", 0.2771, 0.25, 0.125]], "relaxed_in": "r²SCAN", "starting_structure": "a calculated one from the Alexandria database"}, "ground_state": {"method": "r²SCAN", "program": "dft", "energy_above_hull_meV_per_atom": 12, "magnetic_order": "none"}, "notes_on_the_results": {"notes": ["The bands are r²SCAN's, corrected by a fit to HSE06's own levels at 49 k-points. Near the edges the fit misses a point that is left out of it by about 3 meV, on average.", "The bands have a gap of 1.95 eV, against a gap of 1.57 eV in r²SCAN with spin–orbit coupling.", "Within 0.3 eV of their bottom, the conduction bands have minima at Γ (one valley).", "A null Seebeck coefficient at one doping is where the Fermi level would lie over 0.5 eV beyond the gap, which wasn't calculated.", "The highest power factor is sought among the dopings of 10¹⁷ to 10²¹ per cm³ that give the coefficient the carriers' own sign, and leave the Fermi level within 0.5 eV of the gap. At 600 and 900 K it is still rising at one of those limits. At 300 K its coefficient is under 100 μV/K in size, so the carriers' own conduction of heat would leave a poor thermoelectric.", "The remaining notes are on the crystal's structure and ground state.", "Learned potentials relaxed some other structures of this formula and put them higher, and DFT didn't calculate them, so one may still be lower."], "on_the_method": {"known_error": "In our only tests with gaps over 1 eV in r²SCAN, on three oxides and TiCoSb, whose gaps reach 2.2 eV, it fell short of all 14 measured coefficients, typically by a third."}}, "run_times": {"this_property": ["r²SCAN+SOC single point with band energies, 4 runs (8 atoms, 75 k-points): from 11 s (bands at 19 k-points) to 33 s (bands at 115 k-points) on 16 vCPUs (AMD EPYC), summing to 84 s.", "r²SCAN+SOC single point with band energies, 2 runs (8 atoms, 75 k-points): 21 s (bands at 8 k-points) and 24 s (bands at 11 k-points) on 4 vCPUs (AMD EPYC).", "Gaussian-process model of a hybrid's correction to the bands, 3 runs: 2 s each on 4 vCPUs (AMD EPYC), summing to 6 s.", "HSE06+SOC single point with band energies, 2 runs (8 atoms, 32 k-points, light settings): 2.9 min (bands at 18 k-points) and 3.2 min (bands at 23 k-points) on 16 vCPUs (AMD EPYC).", "BoltzTraP2, band interpolation and Boltzmann transport (8 atoms, 20 bands, 241 irreducible k-points): 12 s on 4 vCPUs (AMD EPYC).", "BoltzTraP2, band interpolation and search for valleys (8 atoms, 20 bands, 241 irreducible k-points): 13 s on 4 vCPUs (AMD EPYC).", "Together these used 2.1 vCPU-hours."]}}